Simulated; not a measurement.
{"formula": "PaPdSi", "space_group": "P3m1", "property": "electric field gradients and quadrupole couplings", "method": {"name": "r²SCAN", "program": "our DFT code", "known_error": "In our tests on 74 crystals, 83 quadrupole couplings of various elements lay typically 10% from the measured ones, and within 25% four times in five, though small ones can be far off."}, "notes": ["The gradients are for atoms at rest. Vzz is the tensor's principal value of largest size. A coupling is the size of eQVzz/h, for the isotope's tabulated quadrupole moment Q (Stone, IAEA, INDC(NDS)-0833, 2021).", "Spin–orbit coupling is left out, which can move the gradients at and beside Pa. In our tests it moved some heavy elements' by next to nothing, and Bi's in Bi₂Se₃ by over half.", "The gradient at Pd is what is left of large parts that cancel. In our repeats of gradients over 0.3 × 10²¹ V/m² that passed our other checks, our DFT code's and VASP's sizes differed by over a quarter at 3 of 36 sites of Pd and 12 of 55 of Pt.", "The remaining notes are on the crystal's structure and ground state.", "Few compounds of Pa have been made, so a missing competing phase is likelier than usual.", "DFT can miss strong correlation in the 5f bands of protactinium, so the real states at the Fermi level may be quite different."], "caution": "Some of these results are doubtful; see the notes after them.", "structure": {"cell": {"a": 4.218, "c": 3.779}, "sites": [["Pa", "1a", 0, 0, 0], ["Pd", "1b", "1/3", "2/3", 0.4743], ["Si", "1c", "2/3", "1/3", 0.5205]], "relaxed_in": "r²SCAN", "starting_structure": "a calculated one from the Open Quantum Materials Database"}, "values": {"sites": {"Pa": {"Vzz_1e21_V_per_m2": null}, "Pd": {"Vzz_1e21_V_per_m2": 13.4, "asymmetry": 0.0, "Vzz_axis": "along c", "isotope": "105Pd", "quadrupole_coupling_size_MHz": 213, "highest_NQR_line_MHz": 63.9}, "Si": {"Vzz_1e21_V_per_m2": 0.33, "asymmetry": 0.0}}}, "ground_state": {"method": "r²SCAN", "program": "our DFT code", "energy_above_hull_meV_per_atom": 0, "magnetic_order": "none"}, "notes_on_the_results": {"notes": ["In 10²¹ V/m², Vzz comes out as −4.77 (asymmetry 0.00) at Pa. That isn't given as a value, since the f shell may be partly filled, and this calculation can't be relied on for which of its orbitals are filled.", "By Löwdin's projections, Pd's d orbitals hold 9.08 electrons, and dxy + dx²−y² − (dxz + dyz)/2 − dz² is −0.06, with z along the axis of Vzz. These counts move charge from anions to cations, so they compare only between sites with like neighbours, and to about 0.03 electron. A positive imbalance makes Vzz more positive, but uneven p orbitals, which aren't counted, often outweigh it.", "At Si, a coarser mesh of k-points may change the gradient by up to a quarter, or by 0.04 × 10²¹ V/m² where it is small."]}, "run_times": {"this_property": ["Our DFT code, r²SCAN single point with electric field gradients (3 atoms, 21,870 k-points): 65 s on 16 vCPUs (Intel Xeon).", "Our DFT code, r²SCAN single point with electric field gradients (3 atoms, 7,986 k-points): 1.8 min on 4 vCPUs (Intel Xeon).", "Our DFT code, r²SCAN single point (3 atoms, 4,374 k-points): 69 s on 4 vCPUs (Intel Xeon).", "Together these used 29 vCPU-minutes."]}}